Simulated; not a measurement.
{"formula": "C16H10ClCuN5O", "space_group": "P-1", "property": "effective masses", "method": {"name": "r²SCAN+rVV10 without spin–orbit coupling or phonons, as the bare bands' conductivity masses, averaged over each edge's carriers at 300 K", "program": "The DFT code and BoltzTraP2 26.3.1"}, "notes": ["A carrier's mass is the harmonic mean over directions.", "The distance to the next band is the least at one k-point, among the states within 0.1 eV of the edge.", "The moments are held in their order, which a real crystal may have lost at 300 K. Another order, even of nearly the same energy, can halve or double a heavy mass.", "Values are capped at 50 mₑ. A heavier mass is only rough, and the interpolation's noise can make it far too light.", "Coordinates of k are in the reciprocal axes of the conventional cell.", "The remaining notes are on the crystal's structure and ground state.", "r²SCAN makes azides too stable beside N₂. So an azide can seem stable though the real one would release energy by giving off N₂.", "Without a U, the gap in r²SCAN+rVV10 of a compound with moments on an open d shell can be several times too narrow.", "r²SCAN+rVV10 can choose the wrong magnetic order, or give one to a crystal that really has none."], "caution": "Some of these results are doubtful; see the notes after them.", "values": {"electron_mass_mₑ": 2.8, "electron_masses_by_direction_mₑ": {"at 2° from [011]": 1.4, "at 3° from the normal to the bc plane": 3.1, "at 12° from [01−1]": 18}, "electron_density_of_states_mass_mₑ": 2.9, "effective_density_of_conduction_states_at_300_K_per_cm3": 1.3e+20, "conduction_bottom_at": "Γ", "distance_to_the_next_conduction_band_of_its_spin_eV": 0.08, "hole_mass_mₑ": "over 50", "hole_masses_by_direction_mₑ": {"along b": 20, "at 9° from [10−1]": "over 50", "at 30° from [101]": "over 50"}, "hole_density_of_states_mass_mₑ": 15, "effective_density_of_valence_states_at_300_K_per_cm3": 1.5e+21, "valence_top_at": "zone-boundary point k = (0.5, −0.5, 0)", "distance_to_the_next_valence_band_of_its_spin_eV": 0.16}, "structure": {"cell": {"a": 7.682, "b": 9.269, "c": 11.693, "alpha": 97.72, "beta": 109.5, "gamma": 111.88}, "sites": [["Cu", "2i", 0.1916, 0.032, 0.2138], ["C", "2i", 0.1964, 0.202, 0.4506], ["C", "2i", 0.1948, 0.7505, 0.907], ["C", "2i", 0.2019, 0.3336, 0.5293], ["C", "2i", 0.2097, 0.8872, 0.9877], ["C", "2i", 0.2374, 0.4754, 0.4966], ["C", "2i", 0.2386, 0.7598, 0.8027], ["C", "2i", 0.2674, 0.3507, 0.3137], ["C", "2i", 0.27, 0.4876, 0.3858], ["C", "2i", 0.2737, 0.0375, 0.9568], ["C", "2i", 0.2948, 0.3515, 0.1998], ["C", "2i", 0.2977, 0.6248, 0.3412], ["C", "2i", 0.3046, 0.1861, 0.032], ["C", "2i", 0.2981, 0.9074, 0.7731], ["C", "2i", 0.3156, 0.0435, 0.8481], ["C", "2i", 0.3195, 0.4877, 0.1581], ["C", "2i", 0.3191, 0.6226, 0.2288], ["O", "2i", 0.1653, 0.8687, 0.0839], ["N", "2i", 0.0542, 0.2631, 0.7725], ["N", "2i", 0.0771, 0.8694, 0.2932], ["N", "2i", 0.1845, 0.3931, 0.8311], ["N", "2i", 0.228, 0.2106, 0.3469], ["N", "2i", 0.2764, 0.2039, 0.1358], ["H", "2i", 0.1475, 0.636, 0.929], ["H", "2i", 0.1632, 0.0862, 0.4706], ["H", "2i", 0.1779, 0.3212, 0.6141], ["H", "2i", 0.2275, 0.6523, 0.7449], ["H", "2i", 0.2399, 0.579, 0.5539], ["H", "2i", 0.2954, 0.7294, 0.3935], ["H", "2i", 0.3303, 0.4891, 0.0682], ["H", "2i", 0.3283, 0.7251, 0.1918], ["H", "2i", 0.3553, 0.2915, -0.002], ["H", "2i", 0.3623, 0.1577, 0.8255], ["Cl", "2i", 0.3536, 0.9181, 0.6405]], "relaxed_in": "r²SCAN+rVV10", "starting_structure": "a measured one from the Crystallography Open Database"}, "ground_state": {"method": "r²SCAN+rVV10", "program": "dft", "energy_above_hull_meV_per_atom": 311, "magnetic_order": "antiferromagnetic"}, "notes_on_the_results": {"notes": ["Holes, whose edge lies at the zone-boundary point k = (0.5, −0.5, 0): 19.6 mₑ along b, 1200 at 9° from [10−1] and 2700 at 30° from [101], with a harmonic mean of 57. Their density-of-states mass, with all bands and valleys, is 15.5 mₑ. At the edge's own wavevector, the next band of its spin lies 0.22 eV lower. Among the states within 0.1 eV of the edge, that vertical distance falls to about 0.16 eV.", "HSE06 puts the valence top at zone-boundary point k = (0.5, 0, −0.5), so the holes' masses may differ from these.", "The remaining notes are on the crystal's structure and ground state.", "Its volume ends 6% smaller than in the measured structure from which it began. The calculation leaves out thermal and zero-point expansion."], "on_the_method": {"known_error": "We have no test on magnets or on crystals of molecules or on bands as narrow as its holes', whose masses depend strongly on the functional, and whose real carriers often hop as small polarons."}}, "run_times": {"this_property": ["r²SCAN+rVV10 single point with band energies, 5 runs (68 atoms, 60 k-points, spin-polarised): from 3.1 min (bands at 46 k-points) to 12 min (bands at 320 k-points) on 16 vCPUs (Intel Xeon), summing to 42 min.", "BoltzTraP2, band interpolation and Boltzmann transport (68 atoms, 12 bands, 471 irreducible k-points): 7 s on 4 vCPUs (AMD EPYC).", "Together these used 11 vCPU-hours."]}}